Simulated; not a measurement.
{"formula": "FeGeO", "space_group": "Amm2", "property": "relaxed structure and formation energy", "method": {"name": "r²SCAN", "program": "dft", "known_error": "On oxides and halides in our tests, it missed measured formation enthalpies by 0.07 eV per atom and volumes by 1% on average. Its competing phases and elements may have used any of our builds. Put on one zero, their energies agreed within 0.13 meV per atom in nine of ten, but about one magnetic run in fifty ended in another state."}, "notes": ["A learned potential took the relaxation's first steps, and DFT finished it. No distortion of lower symmetry was looked for, except any that an order of spins or orbitals brings, so the crystal may be unstable against one.", "The hull is built from a list of measured and predicted phases of these elements, in the same method. Most of those were relaxed by a learned potential and then loosely by DFT, which in a few left the potential's cell as it was.", "In our tests the cohesive energies of 22 transition metals missed by 0.4 eV per atom on average, and a compound carries its elements' errors in proportion.", "The states at the Fermi level are averaged over about 0.1 eV.", "A label such as Ge1 counts that element's sites, in the structure's order.", "Our list of phases has no other structure of this formula, so none was compared.", "Without a U, r²SCAN can turn an insulating oxide or halide with moments into a metal.", "r²SCAN can give a metal moments that are too large, or that the real one lacks, and can choose the wrong order."], "caution": "Some of these results are doubtful; see the notes after them.", "values": {"formation_energy_eV_per_atom": -0.664, "energy_above_hull_meV_per_atom": 300, "cohesive_energy_eV_per_atom": 4.46, "band_gap_eV": 0.0, "states_at_fermi_level_per_eV_per_atom": 0.27, "unenhanced_sommerfeld_coefficient_mJ_per_K2_per_mol_of_atoms": 0.65, "density_g_per_cm3": 6.09, "volume_Å3_per_atom": 13.13, "magnetic_order": "antiferromagnetic", "kind_of_order_is_decided_in_this_method": true, "net_moment_μB_per_formula_unit": 0.0, "dimensions_of_bonding": 3, "is_polar": true, "nearest_neighbours_Å": {"Fe–O": 1.92, "Ge–O": 2.15, "Fe–Ge": 2.62}, "neighbours": {"Fe": "3 O (1 at 1.92 and 2 at 2.01 Å), 3 Ge (2 at 2.62 and 1 at 2.69 Å) and 2 Fe at 2.86 Å", "Ge1": "6 Fe (4 at 2.62 and 2 at 2.69 Å) and 6 Ge (2 at 2.86 and 4 at 3.06 Å)", "Ge2": "2 O at 2.15 Å (178° apart)", "O": "3 Fe (1 at 1.92 and 2 at 2.01 Å) and 1 Ge at 2.15 Å"}, "lowest_mixture_of_other_formulas": [{"formula": "Fe3O4", "space_group": "Fd-3m", "share_of_atoms": 0.583, "formation_energy_eV_per_atom": -1.639, "structure_is_from": "the Materials Project"}, {"formula": "Ge", "share_of_atoms": 0.306}, {"formula": "Fe3Ge", "space_group": "Pm-3m", "share_of_atoms": 0.111, "formation_energy_eV_per_atom": -0.075, "structure_is_from": "the Materials Project"}], "energy_above_that_mixture_meV_per_atom": 300}, "structure": {"cell": {"a": 10.194, "b": 2.859, "c": 5.404}, "sites": [["Fe", "4c", 0.1963, 0, 0], ["Ge", "2a", 0, 0, 0.3315], ["Ge", "2b", 0.5, 0, 0.7006], ["O", "4c", 0.2894, 0, 0.6921]], "relaxed_in": "r²SCAN", "before_relaxation": {"source": "a calculated one from the Alexandria database", "space_group": "Amm2", "cell": {"a": 10.418, "b": 3.203, "c": 5.302}, "sites": [["Fe", "4c", 0.2126, 0, 0], ["Ge", "2a", 0, 0, 0.3228], ["Ge", "2b", 0.5, 0, 0.6456], ["O", "4c", 0.2994, 0, 0.6512]]}}, "notes_on_the_results": {"notes": ["Through its 3 O, Fe shares corners with 6 Fe (Fe–O–Fe 91 to 102°). That count leaves out Ge.", "The formation energy is relative to ferromagnetic bcc Fe, diamond Ge and O₂ molecules.", "Against the structure on which the magnetic orders were first compared, the lowest one's relaxation strains the crystal by up to 3.9% and shifts atoms by up to 0.09 Å.", "Its electrons could fill whole bands, but these overlap the next by at least 1.38 eV."]}, "run_times": {"relaxation_and_ground_state": ["The learned potential PET-OMat, first guess at the structure, which DFT may not use (6 atoms): 7 s on 4 vCPUs (AMD EPYC).", "r²SCAN single point, 10 runs: from 12 s (6 atoms, 600 k-points, light settings) to 37 s (12 atoms, 270 k-points, spin-polarised, light settings) on 4 vCPUs (AMD EPYC), summing to 4.1 min.", "r²SCAN single point, 10 runs (spin-polarised, light settings): from 9 s (12 atoms, 288 k-points) to 43 s (24 atoms, 192 k-points) on 16 vCPUs (AMD EPYC), summing to 2.9 min.", "r²SCAN relaxation, 10 runs: from 12 s (6 atoms, 588 k-points, 7 steps) to 2.1 min (24 atoms, 120 k-points, spin-polarised, 15 steps) on 16 vCPUs (AMD EPYC), summing to 8.3 min.", "r²SCAN relaxation (6 atoms, 588 k-points, 2 steps): 19 s on 4 vCPUs (AMD EPYC).", "r²SCAN single point with band energies (12 atoms, 768 k-points, bands at 444 k-points, spin-polarised): 63 s on 16 vCPUs (AMD EPYC).", "Together these used 3.6 vCPU-hours."]}}